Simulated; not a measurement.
{"formula": "HfZr3Bi2Sb2", "space_group": "P3m1", "property": "relaxed structure and formation energy", "method": {"name": "r²SCAN+rVV10", "program": "our DFT code"}, "notes": ["A learned potential took the relaxation's first steps, and DFT finished it. No distortion of lower symmetry was looked for, except any that an order of spins or orbitals brings, so the crystal may be unstable against one.", "The values with spin–orbit coupling rest on a further run, with no atom moved. All the others leave it out. In our tests on six compounds, our DFT code and VASP differed by 0.01 eV per atom on average in the coupling's effect on the formation energy.", "The hull is built from a list of measured and predicted phases of these elements, in the same method. Most of those were relaxed by a learned potential and then loosely by DFT, which in a few left the potential's cell as it was.", "In our tests the cohesive energies of 22 transition metals missed by 0.4 eV per atom on average, and a compound carries its elements' errors in proportion.", "Without spin–orbit coupling, which lowers free atoms of Tl, Pb, Bi and Po, the cohesive energy is too high.", "The states at the Fermi level are averaged over about 0.1 eV.", "A label such as Zr1 counts that element's sites, in the structure's order.", "Our list of phases has no other structure of this formula, so none was compared."], "values": {"formation_energy_eV_per_atom": -0.58, "energy_above_hull_meV_per_atom": 58, "cohesive_energy_eV_per_atom": 4.99, "band_gap_eV": 0.0, "states_at_fermi_level_per_eV_per_atom": 0.36, "unenhanced_sommerfeld_coefficient_mJ_per_K2_per_mol_of_atoms": 0.85, "density_g_per_cm3": 9.13, "volume_Å3_per_atom": 25.31, "magnetic_order": "none", "formation_energy_with_spin_orbit_eV_per_atom": -0.569, "band_gap_with_spin_orbit_eV": 0.0, "states_at_fermi_level_with_spin_orbit_per_eV_per_atom": 0.35, "dimensions_of_bonding": 3, "is_polar": true, "nearest_neighbours_Å": {"Hf–Sb": 2.83, "Zr–Sb": 2.85, "Hf–Bi": 3.0, "Zr–Bi": 3.03}, "neighbours": {"Hf": "3 Sb at 2.83 Å, 3 Bi at 3.00 Å and 1 Zr at 3.69 Å", "Zr1": "3 Sb at 2.85 Å, 3 Bi at 3.04 Å and 1 Hf at 3.69 Å", "Zr2 and Zr3": "3 Sb at 2.85 to 2.86 Å, 3 Bi at 3.03 to 3.04 Å and 1 Zr at 3.73 Å", "Bi1": "6 Zr (3 at 3.03 and 3 at 3.04 Å) [trigonal prism]", "Bi2": "3 Hf at 3.00 Å and 3 Zr at 3.04 Å", "Sb1": "6 Zr at 2.85 Å [octahedron, angles 87 to 93°]", "Sb2": "3 Hf at 2.83 Å and 3 Zr at 2.86 Å"}, "lowest_mixture_of_other_formulas": [{"formula": "Zr3Bi2Sb", "space_group": "Cmcm", "share_of_atoms": 0.75, "formation_energy_eV_per_atom": -0.634, "structure_is_from": "our own calculations"}, {"formula": "HfSb", "space_group": "Cmcm", "share_of_atoms": 0.25, "formation_energy_eV_per_atom": -0.651, "structure_is_from": "the Materials Project"}], "energy_above_that_mixture_meV_per_atom": 58}, "structure": {"cell": {"a": 4.142, "c": 13.627}, "sites": [["Hf", "1a", 0, 0, 0], ["Zr", "1a", 0, 0, 0.2707], ["Zr", "1b", "1/3", "2/3", 0.4991], ["Zr", "1b", "1/3", "2/3", 0.773], ["Bi", "1a", 0, 0, 0.6363], ["Bi", "1b", "1/3", "2/3", 0.1335], ["Sb", "1c", "2/3", "1/3", 0.385], ["Sb", "1c", "2/3", "1/3", 0.8886]], "relaxed_in": "r²SCAN+rVV10", "before_relaxation": {"source": "a calculated one from the Open Quantum Materials Database", "space_group": "P3m1", "cell": {"a": 4.145, "c": 13.831}, "sites": [["Hf", "1a", 0, 0, 0], ["Zr", "1a", 0, 0, 0.2715], ["Zr", "1b", "1/3", "2/3", 0.4992], ["Zr", "1b", "1/3", "2/3", 0.7732], ["Bi", "1a", 0, 0, 0.6365], ["Bi", "1b", "1/3", "2/3", 0.134], ["Sb", "1c", "2/3", "1/3", 0.3855], ["Sb", "1c", "2/3", "1/3", 0.8885]]}}, "notes_on_the_results": {"notes": ["The formation energy is relative to hcp Hf, ω-Zr (lower in r²SCAN+rVV10 than its usual form), rhombohedral Bi and rhombohedral Sb.", "No lower state came from starting with parallel spins."], "on_the_method": {"known_error": "On compounds with a large volume per atom in our tests, it missed measured formation enthalpies by 0.06 eV per atom and volumes by 1.7% on average. Its competing phases and elements may have used any of our builds. Put on one zero, their energies agreed within 0.13 meV per atom in nine of ten, but about one magnetic run in fifty ended in another state."}}, "run_times": {"relaxation_and_ground_state": ["The learned potential PET-MAD, first guess at the structure, which DFT may not use (8 atoms): 15 s on 4 vCPUs (AMD EPYC).", "Our DFT code, r²SCAN+rVV10 single point, 5 runs (8 atoms): from 13 s (225 k-points, light settings) to 31 s (576 k-points) on 4 vCPUs (Intel Xeon), summing to 2.1 min.", "Our DFT code, r²SCAN+rVV10 relaxation (8 atoms, 225 k-points, 5 steps): 13 s on 16 vCPUs (Intel Xeon).", "Our DFT code, r²SCAN+rVV10 single point with band energies (8 atoms, 225 k-points, bands at 146 k-points): 29 s on 16 vCPUs (Intel Xeon).", "Our DFT code, r²SCAN+rVV10 single point with density of states (8 atoms, 144 k-points, 1,152-point k-mesh for the density of states): 11 s on 16 vCPUs (Intel Xeon).", "Our DFT code, r²SCAN+rVV10+SOC single point with density of states (8 atoms, 144 k-points, 1,152-point k-mesh for the density of states): 29 s on 16 vCPUs (Intel Xeon).", "Together these used 31 vCPU-minutes."]}}